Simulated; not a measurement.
{"property": "XPS core-level shifts at a defect", "host": "bixbyite In₂O₃", "formula": "In2O3", "space_group": "Ia-3", "defect": "Pd on a site of In", "symbol": "Pd_In(+1)", "charge": 1, "series": ["Core-level shifts of the host's atoms around a guest on a site of In in bixbyite In₂O₃"], "method": "Every value is calculated by DFT, and not measured, in the plane-wave PAW program VASP 6.6.1. The cell has 160 sites, on a lattice from r²SCAN in our DFT code, with one mean-value k-point, a cutoff of 410 eV and the PAW files In_d, O and Pd. The start is the lowest state of this charge in an earlier search of many sites, shapes and spins, in r²SCAN and HSE06. Its relaxation is in the meta-GGA r²SCAN, as a closed shell. That state's bonds, charges and core levels are used to choose at most three atoms, within 5.5 Å of the defect. On that structure, r²SCAN, the screened hybrid HSE06 and the GGA PBEsol give each one's binding energy as the difference of two total energies (ΔSCF), without and with a whole core hole. Its electron leaves the cell, the valence electrons relax, and the atoms and the other core electrons are held. The hole has no spin, and there is no spin–orbit coupling. Such an energy holds a constant of the PAW file, so only its shift is given, from a reference in the same supercell. Our own code aligns each cell with the perfect one by its far atoms' core levels, and takes out the potential of a charged defect's images, as Kumagai and Oba's point charges (Phys. Rev. B 89, 195205) in the crystal's calculated static permittivity. Bader charges are from critic2, with the smooth valence density summed in the whole density's basins, so they can differ from all-electron ones. The warm-ups start from neutral atoms' density, which in a charged cell draws a harmless warning from VASP's mixer (BRMIX).", "definitions": "A positive shift is to a higher binding energy. It's that between two peaks of one sample, with one Fermi level, in the limit of few defects. A defect that moves the Fermi level also moves all the peaks together, which isn't counted. A charged defect's own potential is counted, with no screening by free carriers or by a nearby defect of the other sign. The initial-state part is from the Kohn–Sham core level in the ground state, and the screening part is the rest, which is negative where the electrons screen the hole better than at the reference. The final state is the one that an SCF with a closed shell reached, and there are no satellites, widths or intensities. Few atoms lie beside a dilute defect, so a shift doesn't show that its peak could be seen. A small v is a vacancy.", "lab_check": "This method missed its lab check, whose mark was a mean miss of 25%. On 36 shifts of a host's atom with one or two known bonds changed, r²SCAN's mean miss was 0.63 eV, or 56% of the measured shifts' mean size (59% in HSE06 and 52% in PBEsol). Of the 34 that were measured at 0.3 eV or more, it gave 33 the right sign and 1 almost no shift, but it gave the smaller shift of Si–H in silicon the wrong sign. All are lines of O, C, Si, Ge or As, so no metal's line was checked, and none was measured at a lone defect in a bulk crystal. They are of the same bond at a surface, at an interface or in a film, where its strain, screening and charge differ. Our shift was too large in 13 of the 14 where our defect was charged (mostly O–H), and too small in 15 of the 22 where it was neutral. On 6 shifts between two forms of a guest, mostly in heavily doped or implanted samples, r²SCAN's mean miss was 2.55 eV (89%), with every sign right. Most of that miss is from two shifts in SiO₂ between forms of opposite charge, which it made about 2.5 times too large.", "known_error": "In our tests in r²SCAN, a cell about twice as large moved 35 shifts at 16 charged defects by a mean 0.02 eV (1.5% of their mean size) and at most 0.08, and 12 shifts at 6 neutral ones by a mean 0.04 eV (6%) and at most 0.15, at a deep defect in silicon. A cutoff of 600 eV with harder PAW files for the light elements moved 20 shifts by a mean 0.01 eV (0.7%). Like atoms' core levels in the perfect cells differ by up to 0.04 eV, and mostly by under 0.01, so a shift of under 0.1 eV means little. Searching 47 defects again, with three times the random moves, found a state that was over 0.1 eV lower at 5 of their 154 stable charges (3%), all in oxides.", "notes": ["Pd's own line isn't given, as this defect is the reference for Pd's other forms in this crystal."], "lines": [{"line": "O 1s", "atom": "O2", "which": "the O whose bonds the defect changes most, or one of several such, which is on or near a site of its own, 2.0 Å from the nearest part of the defect", "neighbours_in_r²SCAN": "1 Pd at 2.03 Å and 3 In at 2.19 to 2.26 Å", "Bader_charge_in_r²SCAN_e": -1.11, "against": "the line of O in the perfect crystal", "shift_eV": {"r²SCAN": 0.56, "HSE06": 0.6, "PBEsol": 0.59}, "agreement_between_methods": "The three methods agree on the sign. They span 0.04 eV, or 7% of their mean size.", "parts_in_r²SCAN_eV": {"initial_state": 0.93, "screening": -0.37}, "alignment_and_images_included_in_r²SCAN_eV": 0.24, "reference_sites_in_r²SCAN": [{"neighbours": "4 In at 2.13 to 2.23 Å", "Bader_charge_e": -1.29}]}, {"line": "In 3d", "atom": "In17", "which": "of the In at and around the defect, the one with the largest initial-state shift, which is on or near a site of its own, 3.8 Å from the nearest part of the defect", "neighbours_in_r²SCAN": "6 O at 2.11 to 2.22 Å", "Bader_charge_in_r²SCAN_e": 1.93, "against": "the line of In on the same kind of site in the perfect crystal", "shift_eV": {"r²SCAN": 0.34, "HSE06": 0.34, "PBEsol": 0.33}, "shift_from_the_mean_line_of_all_its_sites_eV": {"r²SCAN": 0.35, "HSE06": 0.36, "PBEsol": 0.34}, "agreement_between_methods": "The three methods agree on the sign. They span 0.01 eV, or 3% of their mean size.", "parts_in_r²SCAN_eV": {"initial_state": 0.38, "screening": -0.04}, "alignment_and_images_included_in_r²SCAN_eV": 0.23, "reference_sites_in_r²SCAN": [{"share": 0.25, "neighbours": "6 O at 2.18 Å", "Bader_charge_e": 1.94, "shift_from_the_mean_eV": -0.04}, {"is_this_atom's": true, "share": 0.75, "neighbours": "6 O at 2.13 to 2.23 Å", "Bader_charge_e": 1.93, "shift_from_the_mean_eV": 0.01}]}], "structure_in_r²SCAN": {"shape": "One Pd lies on a 6-fold site of In, with 6 O at 2.03 Å. The site of In that holds Pd is of kind 1 of 2, which has 6 O at 2.18 Å in the perfect crystal.", "largest_force_eV_per_Å": 0.03, "nearest_and_most_shifted_atoms": {"columns": "atom, x, y and z (Å from the defect's middle), Bader charge (e), and initial-state shift (eV; In 3d and O 1s) from its own site in the perfect crystal, or for one of the defect's own atoms from its reference", "rows": ["Pd1 0.000 0.000 0.000 +1.41 –", "O2 -1.285 0.870 -1.313 -1.11 +0.93", "O3 1.314 1.285 -0.870 -1.11 +0.93", "O4 0.870 -1.314 -1.285 -1.11 +0.93", "O5 1.286 -0.870 1.314 -1.11 +0.93", "O6 -1.314 -1.285 0.870 -1.11 +0.93", "O7 -0.870 1.314 1.286 -1.11 +0.93", "In8 2.178 0.020 -2.529 +1.92 +0.37", "In9 -2.529 2.179 0.021 +1.93 +0.37", "In10 -0.021 2.529 -2.178 +1.93 +0.37", "In11 0.021 -2.529 2.179 +1.93 +0.37", "In12 -2.178 -0.021 2.529 +1.92 +0.37", "In13 2.529 -2.179 -0.021 +1.93 +0.37", "In14 0.026 2.526 2.879 +1.93 +0.37", "In15 -2.526 -2.879 -0.026 +1.93 +0.37", "In16 2.526 2.879 0.027 +1.93 +0.37", "In17 -0.026 -2.526 -2.879 +1.93 +0.38", "O18 3.701 -0.968 -1.427 -1.28 +0.38", "O19 -3.701 0.968 1.428 -1.28 +0.38"]}, "primitive_cell_Å": ["5.0785 5.0785 5.0785", "5.0785 -5.0785 -5.0785", "-5.0785 5.0785 -5.0785"], "supercell_matrix": [[-1, 1, 0], [-1, -1, -2], [-1, -2, -1]], "nearest_image_Å": 14.4}, "run_times": ["r²SCAN relaxation in VASP, with core levels and a triplet's single point (160 atoms): 1,256 s on 16 vCPUs (AMD EPYC).", "r²SCAN relaxation of the perfect cell in VASP, with core levels and Bader charges (160 atoms): 545 s on 16 vCPUs (AMD EPYC).", "r²SCAN single point in VASP, and its Bader charges in critic2, 2 runs (160 atoms): 568 to 965 s each on 16 vCPUs (AMD EPYC).", "r²SCAN single points without a core hole and with each, in VASP, from a semilocal warm-up, 3 runs (160 atoms): 1,473 to 3,189 s each on 16 vCPUs (AMD EPYC).", "HSE06 single point without a core hole, in VASP, from a semilocal warm-up, 2 runs (160 atoms): 1,614 to 1,861 s each on 16 vCPUs (AMD EPYC, Intel Xeon).", "HSE06 single point with a core hole, in VASP, from a semilocal warm-up, 5 runs (160 atoms): 1,408 to 2,764 s each on 16 vCPUs (AMD EPYC, Intel Xeon).", "PBEsol single points without a core hole and with each, in VASP, from a semilocal warm-up, 3 runs (160 atoms): 446 to 1,126 s each on 16 vCPUs (AMD EPYC, Intel Xeon).", "PBEsol single point without a core hole, in VASP, from a semilocal warm-up (160 atoms): 215 s on 16 vCPUs (AMD EPYC)."]}